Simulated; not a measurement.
{"molecule": "GeMe2(SiH3)", "what": "The cross section and rate for the ionisation of dimethyl(silyl)germanium by electrons, with its polarisability, in the gas", "formula": "C2H9GeSi", "ligands": {"Me": "methyl", "SiH3": "silyl"}, "about": "Each species is calculated as one molecule in vacuum, in its lowest form found. Molecules are chosen to fill series, and some have never been made.", "series": ["The ions of MMe2(SiH3), in the gas", "The ions of GeMe2X, in the gas", "The ions of GeMeₙ(SiH3), in the gas", "The ions of GeMe₃₋ₙ(SiH3)ₙ, in the gas"], "method": {"structure": "The lowest form found of the neutral, a doublet, from starts that the learned potential OrbMol-v2 proposed. It was relaxed in ωB97X-D3(BJ), in PySCF.", "cross_section": "The binary-encounter-Bethe (BEB) model of Kim and Rudd (Phys. Rev. A 50, 3954), a formula with no fitted constant, on the binding and kinetic energies of Hartree–Fock orbitals from PySCF 2.15.1. Those are in def2-TZVP. The level with the largest share (96%) of the orbital that ωB97X-D3(BJ)'s ion lacks is moved to ωB97M-V's vertical ionisation energy, as is any that lies above that, and the others keep Hartree–Fock's energies, which are often too deep. The rates depend strongly on those levels, so they're rougher than the peak. It's the total over all the ions that a collision gives, but leaves out excitation followed by autoionisation. Orbitals of like energies are listed together. Atoms beyond Ne have that basis uncontracted, and SBKJC core potentials, after Huo and Kim (Chem. Phys. Lett. 319, 576). Ionisation from those cores is left out.", "on_G₀W₀'s_levels": "The same sum, on ωB97X-D3(BJ)'s orbitals in that basis, with their binding energies from PySCF's G₀W₀ (density-fitted, by analytic continuation), and with no level moved. Each estimates a band of the photoelectron spectrum, without spin–orbit coupling, though beyond about 20 eV a real band often breaks up into satellites. Levels that DFT puts deeper than 40 eV only keep DFT's energies, and are marked so. A level's make-up is Löwdin's, in the free atoms' orbitals. Each spin has levels of its own, which only roughly stand for the ion's multiplets.", "dipole_and_polarisability": "ωB97M-V without its VV10 term, in PySCF, with all electrons in x2c-TZVPPall and diffuse functions. The polarisability is the electronic part alone, from the dipole in small static fields."}, "checks_against_measurements": ["On 13 measured peak cross sections of main-group molecules (etchants, CO2 and halides of Si, Ga, Ge and Sn), BEB on Hartree–Fock's levels is off by a mean of 1.54 Å² (20.6%), and it misses the limits that were set beforehand (20% in values, 50% in their differences, and 85% of those with the right sign). Its mean signed error is -9.8%, and its largest is 3.71 Å². Its differences between related molecules are 38% off, and 10 of the 11 that are clearly not zero have the right sign. On those 13, BEB on G₀W₀'s levels is off by 22.7%, and misses the limits too. On 7 more (alcohols, oxides of nitrogen and C2H2), which are too few to judge, the two are off by 12.5% and 20.6%, or 16.1% and 19.5% with a rough value for SiMe4.", "The rates, and the cross sections away from the peak, aren't checked.", "On 240 measured photoelectron bands up to 20 eV, of 50 small closed-shell molecules with no metal (matched in order), G₀W₀ is off by a mean of 0.24 eV (1.6%) and at most 1.0 eV, which passes the limit of 3% that was set beforehand. On 58 measured first bands of closed shells, many with heavy atoms, G₀W₀ is off by a mean of 0.15 eV (1.3%) and at most 0.5 eV, which passes the limit of 3% that was set beforehand. Radicals' aren't checked.", "On 16 measured polarisabilities (of hydrides, halides, three metallocenes and OsO4), ωB97M-V is off by a mean of 0.31 Å³ (3.6%), which passes the limit of 6% that was set beforehand, as do its trends. It had no case like this one, so this counts as unchecked."], "vertical_ionisation_energy_eV": {"ωB97M-V": 7.28, "PBE0-D3(BJ)": 7.33, "r²SCAN-D4": 7.41, "B2GP-PLYP-D3(BJ)": 7.29, "CCSD(T)": 7.37}, "Hartree–Fock_orbitals_[binding_eV,kinetic_eV,electrons]": [[8.0, 14.7, 1, "moved to the ionisation energy"], [10.2, 18.2, 1], [10.6, 19.0, 1], [11.4, 26.0, 2], [13.1, 14.6, 4], [14.9, 25.7, 4], [15.3, 24.0, 4], [16.4, 16.7, 1], [17.3, 15.0, 1], [19.9, 9.3, 2], [25.1, 33.0, 2], [25.9, 29.3, 2], [305.3, 435.9, 4]], "BEB_cross_section_Å²": {"8 eV": 0.158, "10 eV": 0.596, "12 eV": 1.28, "15 eV": 2.84, "20 eV": 6.29, "30 eV": 10.9, "50 eV": 13.9, "70 eV": 14.1, "100 eV": 13.2, "200 eV": 9.93, "500 eV": 5.58, "1000 eV": 3.32}, "its_peak": {"eV": 62, "Å²": 14.2}, "BEB_rate_coefficient_for_Maxwellian_electrons_m³_per_s": {"kT = 2 eV": {"value": 7.9e-16, "with_the_methods'_highest_and_lowest_ionisation_energies": [7.4e-16, 7.9e-16]}, "kT = 3 eV": {"value": 4.6e-15, "with_the_methods'_highest_and_lowest_ionisation_energies": [4.5e-15, 4.6e-15]}, "kT = 5 eV": {"value": 2.5e-14, "with_the_methods'_highest_and_lowest_ionisation_energies": [2.4e-14, 2.5e-14]}, "kT = 10 eV": {"value": 1.1e-13, "with_the_methods'_highest_and_lowest_ionisation_energies": [1.1e-13, 1.1e-13]}}, "on_G₀W₀'s_levels": {"G₀W₀_levels_[binding_eV,kinetic_eV,electrons,make-up]": [[7.5, 15.3, 1, "70% Ge 4p"], [9.9, 18.8, 1, "31% Si 3p, 29% Ge 4p"], [10.2, 19.4, 1, "29% Si 3p, 28% Ge 4p"], [10.8, 26.7, 2, "64% C 2p, 20% Ge 4p"], [12.5, 14.7, 4, "56% H 1s, 38% Si 3p"], [14.0, 26.1, 4, "58% C 2p, 38% H 1s"], [14.4, 24.3, 4, "57% C 2p, 35% H 1s"], [15.3, 16.6, 1, "36% C 2p, 29% Ge 4s"], [15.8, 15.6, 1, "30% C 2p, 29% Ge 4s"], [18.1, 9.6, 2, "43% Si 3s, 32% H 1s"], [22.1, 33.9, 2, "52% C 2s, 38% H 1s"], [22.7, 29.2, 2, "48% C 2s, 34% H 1s"], [279.3, 435.5, 4, "99% C 1s", "DFT's"]], "BEB_cross_section_Å²": {"8 eV": 0.0909, "10 eV": 0.499, "12 eV": 1.32, "15 eV": 3.29, "20 eV": 7.21, "30 eV": 12.2, "50 eV": 15.3, "70 eV": 15.4, "100 eV": 14.4, "200 eV": 10.7, "500 eV": 5.97, "1000 eV": 3.54}, "its_peak": {"eV": 60, "Å²": 15.5}, "BEB_rate_coefficient_for_Maxwellian_electrons_m³_per_s": {"kT = 2 eV": 7.8e-16, "kT = 3 eV": 5e-15, "kT = 5 eV": 2.7e-14, "kT = 10 eV": 1.3e-13}, "agreement": "Its first level, at 7.54 eV, is 3% above ωB97M-V's vertical ionisation energy. Its peak is 9% above that on Hartree–Fock's levels, and its rate at kT = 3 eV is 7% above theirs."}, "in_ωB97M-V": {"dipole_moment_D": 0.97, "mean_polarisability_Å³": 14.1}, "atoms_in_ωB97X-D3(BJ)_Å": "Ge 0.000 0.000 0.000; C 0.878 -0.120 -1.751; H 1.015 0.891 -2.168; H 1.868 -0.590 -1.654; H 0.276 -0.710 -2.457; C 1.108 1.093 1.196; H 2.102 0.638 1.323; H 0.639 1.197 2.185; H 1.241 2.098 0.764; Si -2.223 0.793 -0.151; H -2.841 0.812 1.203; H -3.020 -0.109 -1.025; H -2.309 2.173 -0.714", "run_times": ["ωB97X-D3(BJ) relaxations of a neutral species, with its vibrations, and its single points in four functionals and with spin–orbit coupling, and its ions at that structure, its Hartree–Fock orbitals and its dipole in small fields, in PySCF (13 atoms): 623 s on 4 vCPUs (AMD EPYC).", "ωB97X-D3(BJ) single points of a neutral and its cation, with the neutral's Hartree–Fock orbitals and G0W0 levels, in PySCF (13 atoms): 108 s on 4 vCPUs (Intel Xeon)."]}